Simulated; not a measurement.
{"formula": "Ba2TiGe2O8", "space_group": "P4bm", "property": "the electronic and static permittivities, Born charges and optical vibrations at Γ", "method": {"name": "the dielectric response, starting from the crystal as relaxed in HSE06", "program": "our DFT code", "run_in": "HSE06", "as_run": ["Our DFT code calculated the response to a field and the vibrations at Γ by perturbation theory in HSE06, for the relaxed crystal. The force constants come from a coarser k-mesh than usual, and are corrected by the change that r²SCAN shows between the two."], "by_quantity": ["birefringence: HSE06, of the electrons alone, at long wavelengths; in size", "refractive index: HSE06, of the electrons alone, at long wavelengths"], "in_general": "Perturbation theory gives the electronic permittivity and, except in most magnets, the Born charges. Where it can't take the ground state's functional, another stands in. Harmonic vibrations give the ions' part. Against measurements, r²SCAN's electronic permittivity was typically 5% off (HSE06's 2%), at worst 31% high or 66% low, and the top frequency 3%. Across 120 crystals, r²SCAN's static permittivity was typically 4% off below 20, and 21% above. Our DFT code gives the electrons' response and force constants. A repeat uses VASP. Our own scripts take slopes where runs give only forces or Berry phases, impose symmetry and sum rules, find the modes, and apply Gonze and Lee's formulas."}, "notes": ["Our DFT code calculated the response to a field and the vibrations at Γ by perturbation theory in HSE06, for the relaxed crystal. The force constants come from a coarser k-mesh than usual, and are corrected by the change that r²SCAN shows between the two."], "caution": "Some of these results are doubtful; see the notes after them.", "structure": {"cell": {"a": 8.752, "c": 5.414}, "sites": [["Ba", "4c", 0.1721, 0.6721, 0], ["Ti", "2a", 0, 0, 0.4379], ["Ge", "4c", 0.3678, 0.8678, 0.4748], ["O", "2a", 0, 0, 0.7461], ["O", "2b", 0.5, 0, 0.3411], ["O", "4c", 0.3716, 0.8716, 0.7903], ["O", "8d", 0.081, 0.1984, 0.3268]], "relaxed_in": "HSE06", "starting_structure": "a measured one from the Crystallography Open Database"}, "values": {"electronic_permittivity": 3.09, "static_permittivity": null, "refractive_index": 1.758, "birefringence": 0.017, "lowest_optical_vibration_at_Γ_in_cm⁻¹": 27, "highest_vibration_at_Γ_without_the_longitudinal_shift_in_cm⁻¹": 932, "highest_vibration_at_Γ_with_the_longitudinal_shift_in_cm⁻¹": 969}, "notes_on_the_results": {"notes": ["Electronic permittivity ε∞, with the ions held: 3.11 in the plane of a and b and 3.05 along c, with a mean of 3.09. Well below the gap and above the vibrations, the mean gives a refractive index of 1.758, and the birefringence is 0.017, with the lower index for a field along c.", "Born charges in e, as means over directions, with their range over an element's sites: Ba +2.72, Ti +3.97, Ge +3.19, O −2.13 to −1.57.", "The static permittivity is too unsure to count as a result. It rests on a polar vibration so soft, at 31 cm⁻¹, that a small error in the forces would change it by more than a fifth. As calculated, the static permittivity would be 34.3 in the plane of a and b and 8.57 along c, with a mean of 25.7. The polar vibrations' mean frequency, weighted by what each adds and taken over inverse squares, is only roughly 36 cm⁻¹.", "Optical vibrations at Γ, without the longitudinal shift, run from 27 to 932 cm⁻¹, and number 75. The lowest one's kinetic energy is 100% Ba, and the highest one's 80% O and 17% Ti. With the field that a long polar wave brings, the highest frequency in any direction is 969 cm⁻¹."], "on_the_method": {"caveats": ["The static permittivity is too unsure to count as a result. It rests on a polar vibration so soft, at 31 cm⁻¹, that a small error in the forces would change it by more than a fifth."]}}, "run_times": {"this_calculation": ["Our DFT code, HSE06 DFPT Γ-point phonons with their ground state (26 atoms, 8 k-points): 53 min on 16 vCPUs (Intel Xeon).", "Our DFT code, r²SCAN DFPT Γ-point phonons with their ground state, 2 runs (26 atoms): 7.8 min (8 k-points) and 13 min (24 k-points) on 16 vCPUs (Intel Xeon).", "Our DFT code, HSE06 single point (26 atoms, 8 k-points): 48 s on 16 vCPUs (Intel Xeon).", "Our DFT code, HSE06 DFPT permittivity and Born charges with their ground state (26 atoms, 8 k-points): 5.7 min on 16 vCPUs (AMD EPYC).", "Together these used 21 vCPU-hours."]}}